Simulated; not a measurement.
{"formula": "Li3P", "space_group": "P6_3/mmc", "property": "point defect", "of": {"defect": "interstitial Cu"}, "method": {"name": "HSE06 supercell at one k-point, with the atoms held where r²SCAN left them after a search in PBEsol, and corrected for its size", "program": "VASP 6.6.1, with our DFT code for the band gap and the permittivities, and pydefect 0.10.1 for the correction", "known_error": "Twelve levels of V to Ni in five semiconductors, none an oxide or halide, lay 0.2 eV too near the valence band on average and up to 0.75."}, "notes": ["Charges from +3 to −1 were calculated, in a supercell of 64 atoms whose images lie 10.5 Å apart. There, at one mean-value k-point, away from Γ, VASP relaxed 18 defect structures with PBEsol, and then, with r²SCAN, the best at each charge that the defect held. A relaxation stops, often at its first step in the second functional, once it is predicted to gain under 4 meV more in the first or 8 meV in the second, and that gain is counted. One that runs out of steps may have up to 50 meV left. The size correction (after Kumagai and Oba) uses a static permittivity of 10.9 to 11.0 by axis.", "Where Cu has a partly filled d or f shell, its levels are less sure, since its structures and spins come from semilocal functionals, and a hybrid too can misplace such a shell.", "A shallow level's depth isn't the hybrid's own, since the model takes its mass and permittivity from the study in r²SCAN."], "caution": "Some of these results are doubtful; see the notes after them.", "structure": {"cell": {"a": 4.229, "c": 7.557}, "sites": [["Li", "2b", 0, 0, 0.25], ["Li", "4f", "1/3", "2/3", 0.5843], ["P", "2c", "1/3", "2/3", 0.25]], "relaxed_in": "r²SCAN", "starting_structure": "a measured one from the Crystallography Open Database"}, "values": {"host_band_gap_eV": 1.3, "stable_charges": [1, 0], "transition_levels": [{"charges": "+1/0", "above_valence_band_eV": 1.27, "below_conduction_band_eV": 0.04, "kind": "shallow donor"}]}, "ground_state": {"method": "r²SCAN", "program": "our DFT code", "energy_above_hull_meV_per_atom": 0, "magnetic_order": "none"}, "notes_on_the_results": {"notes": ["VASP then ran HSE06 on three of the defect's structures and on the perfect cell, with the atoms held. Those are the states that were stable in r²SCAN or might become so, with any other spin that lay lowest in PBEsol but that neither of the two could hold, and the hybrid hasn't tested any other charge. The valence-band top is the perfect cell's highest level, moved by r²SCAN's step from its k-point to the true top, and the gap of 1.3 eV is HSE06's by our DFT code.", "As the Fermi level rises through the gap, the defect's charge goes from +1 to 0. (+1/0) is shallow: no deeper state of its electron was found, and a hydrogen-like model with a calculated band mass of 0.32 free-electron masses binds it by roughly 0.036 eV. No negative state was found to be stable in the gap.", "Counting from the valence-band top, the study from r²SCAN's energies, in the same gap, has (+1/0) shallow, about 0.036 eV from the conduction-band bottom by a hydrogen-like model.", "At a charge of +1, it has 3 P at 2.36 to 2.52 Å and 6 Li at 2.48 to 2.84 Å, and one Li atom has moved 2.0 Å away from it.", "In HSE06 some of the charge is in a band at a charge of 0, so that state is left out.", "These further numbers aren't settled. A state at a charge of 0 isn't counted, since some of the charge is in a band. If it is counted, then by HSE06's own states, at +2, +1 and 0, (+1/0) lies 0.27 eV inside the conduction band. The energy of so spread an electron depends on the cell. At its one k-point, the perfect crystal's lowest empty level lies 0.65 eV above the conduction-band bottom, and the electron gains up to 0.14 eV by exchange with itself.", "Only its likeliest places were calculated, so a lower one may have been missed. At a charge of +1 it has pushed one Li so far that it may have taken that atom's site, and left that atom as the interstitial. The two may then cost less apart. Only the nearest neighbours are listed, so longer bonds may be left out.", "The remaining notes are on the crystal's structure and ground state.", "Learned potentials relaxed some other structures of this formula and put them higher, and DFT didn't calculate them, so one may still be lower.", "At its size, the gap in r²SCAN is typically 20 to 40% too narrow, by our tests, and can be under half the real one."]}, "run_times": {"this_property": ["Our DFT code, r²SCAN single point (8 atoms, 108 k-points): 4 s on 4 vCPUs (Intel Xeon).", "Our DFT code, HSE06 single point with band energies (8 atoms, 196 k-points, bands at 2 k-points): 25 s on 16 vCPUs (Intel Xeon).", "Our DFT code, r²SCAN single point with band energies (8 atoms, 196 k-points, bands at 4 k-points): 6 s on 4 vCPUs (Intel Xeon).", "Our DFT code, r²SCAN DFPT Γ-point phonons, permittivity and Born charges with their ground state (8 atoms, 196 k-points, further k-points of its own for the field's response): 17 s on 16 vCPUs (Intel Xeon).", "pydefect, finite-size charge corrections, 23 runs: 2 to 3 s each on 4 vCPUs, summing to 52 s.", "Its runs, timed or not, include those on the perfect crystal, and the semilocal search for the defect's structures."]}}